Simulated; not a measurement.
{"property": "how strain changes a hop's barrier", "host": "hexagonal La2O3", "formula": "La2O3", "defect": "Ti on a site of La paired with a vacancy of La", "symbol": "Ti_La–v_La", "method": "Plane-wave PAW DFT, in a supercell of 120 sites with one k-point away from Γ, Gaussian smearing of 0.01 eV and no symmetry, at 0 K and without vibrations, dispersion or spin–orbit coupling. The starts are the lowest form and the highest saddle of the lowest path for long-range travel that a search with elastic bands had found in r²SCAN, without strain and with an older build. That path keeps the vacancy within 5.6 Å of the guest. r²SCAN relaxed the atoms to 0.005 eV/Å without strain, and to 0.01 at each strain of the series. The saddle, to twice those forces, came from a minimum-mode search that tested its curvature and order once but not its ends, and was mostly followed by relaxations across that mode and our own Newton steps along it. HSE06 and PBEsol each moved the atoms again, without strain. Each method has its own lattice and elastic constants, and its cutoff's middle is 570 eV in r²SCAN, 510 eV in HSE06 and 510 eV in PBEsol. Each relaxed cell was searched for lower electronic states. A strained one starts from the unstrained structure and magnetic order, so another form may come lower under strain. Dipoles come from the stress less the perfect supercell's, averaged over the defect's own symmetry. Charged formation energies have Kumagai and Oba's correction, with r²SCAN's static permittivity and its slope in the strain. Their dipoles take the band edge's own slope, in place of the program's estimated offset. A barrier is a plain difference of energies.", "known_error": "This kind missed its check against measurements. The main methods missed five measured migration volumes, all small, by 93% of their mean size on average. Only one was in a host with a gap, germanium, where r²SCAN has the right sign but over twice the size. No saddle's anisotropy was checked. A migration volume can depend on the supercell's size, mostly in oxides and Ge. In r²SCAN a larger supercell changed 13 of 77 migration volumes by over 10% and 0.5 Å³, with a median of 19% among those. Ten of them were among the 32 in oxides, and two among the five in Ge.", "definitions": "Strain and stress are positive in tension. The conventional cell's a lies along x and its b in the plane of x and y, and tensors are listed as xx, yy, zz, yz, xz and xy. The elastic dipole is minus the formation energy's slope in the strain, with the atoms' chemical potentials fixed. The relaxation volume is that energy's slope in the pressure, where 1 Å³ is 6.24 meV/GPa. It's the crystal's change of volume at a fixed number of sites. An atom's listed neighbours are only its nearest, and may leave out bonds that are over about a tenth longer. So these volumes and the series leave out the new site that a vacancy's atom may take elsewhere, which its formation volume and enthalpy would include. A charged defect's values depend on where its electrons go, and have the Fermi level tied to the valence band's top unless they name the conduction band. Where a strain splits either edge, dipoles and slopes take its mean. In this host two valleys of the valence band's top are nearly level, so its slope is a blend of theirs. The barrier is the saddle's energy over the lowest form's, which needn't lie beside it, and leaves out the defect's formation. The migration dipole is the saddle's less the mean over the lowest form's orientations, and a positive migration volume means that pressure raises the barrier. Under biaxial strain the crystal is a film on the named plane with a free face, and under uniaxial stress a bar along the named direction with free sides, both by linear elasticity. Slopes are for the printed orientation under each equivalent plane or direction. The series takes at each sign the one that lowers the energy most, as if the defect could turn, and does so for the form and the saddle separately, so it gives the easiest copy of this hop, which needn't be enough for long-range travel. The barrier's slopes hold only while a strain splits the lowest form's orientations by less than kT.", "notes": ["This charge needn't be the stable one at a given Fermi level.", "Without strain, one such path runs only within one plane, or any equivalent one, and the search found none as low that spreads further."], "host_crystal": {"space_group": "P-3m1", "a_b_c_Å": {"r²SCAN": [3.935, 3.935, 6.127], "HSE06": [3.919, 3.919, 6.139], "PBEsol": [3.906, 3.906, 6.041]}, "volume_per_atom_Å3": {"r²SCAN": 16.43, "HSE06": 16.33, "PBEsol": 15.97}, "bulk_modulus_GPa": {"r²SCAN": 116, "HSE06": 117, "PBEsol": 117}, "elastic_constants_in_r²SCAN_GPa": {"C11": 212, "C12": 127, "C13": 85, "C14": 31, "C24": -31, "C33": 134, "C44": 64, "C56": 31, "C66": 43}, "band_gap_eV": {"r²SCAN": 4.23, "HSE06": 5.28, "PBEsol": 3.77}, "gap_under_pressure_meV_per_GPa": {"r²SCAN": 1.8, "HSE06": 5.2, "PBEsol": 2.1}}, "lowest_form": {"charge": -2, "net_spin_μB": 0, "structure_in_r²SCAN": {"point_group_within_0.1_Å": "m", "in_words": "One Ti has 4 O at 1.79 to 1.86 Å, and lies 0.75 Å from a site of La, which in the perfect crystal has 7 neighbours at a mean 2.53 Å. A site of La, which in the perfect crystal has 7 neighbours at a mean 2.53 Å, is empty, with 1 O at 2.23 Å, 2 O at 2.50 Å and 4 O at 3.04 to 3.08 Å from its middle. The host's other largest moves are O by 0.73 Å, O by 0.46 Å, O by 0.46 Å and O by 0.39 Å.", "nearest_atoms_Å": ["Ti 0.00 -1.10 -1.18", "O 0.00 -1.05 0.60", "O 0.00 0.62 -1.82", "O -1.58 -2.06 -1.34", "O 1.58 -2.06 -1.34", "O -2.07 2.28 0.43", "O 2.07 2.28 0.43", "O 0.00 3.69 2.81", "O 2.25 -0.24 2.79", "O -2.25 -0.24 2.79", "O 2.32 -0.01 -3.60"]}, "Bader_charges_and_volumes_in_r²SCAN": "Ti +2.19 e and 8.9 Å³; the perfect host's La +2.09 e and 18.8 Å³; the perfect host's O -1.39 e and 14.8 Å³", "elastic_dipole_eV": {"r²SCAN": [-2.0, -4.6, 0.0, 2.0, 0.0, 0.0], "HSE06": [-1.2, -3.9, 3.0, 2.0, 0.0, 0.0], "PBEsol": [-4.2, -6.5, 2.0, 2.0, 0.0, 0.0]}, "relaxation_volume_Å3": {"r²SCAN": -1.7, "HSE06": 1.2, "PBEsol": -0.8}, "relaxation_volume_with_the_Fermi_level_at_the_conduction_band_Å3": {"r²SCAN": -2.3, "HSE06": -0.5, "PBEsol": -1.5}}, "saddle": {"charge": -2, "net_spin_μB": 0, "structure_in_r²SCAN": {"point_group_within_0.1_Å": "1", "in_words": "One Ti has 4 O at 1.81 to 1.82 Å, and lies 0.85 Å from a site of La, which in the perfect crystal has 7 neighbours at a mean 2.53 Å. One La lies between the sites, with 2 O at 2.15 to 2.23 Å and 3 O at 2.49 to 2.60 Å. A site of La, which in the perfect crystal has 7 neighbours at a mean 2.53 Å, is empty, with 2 O at 2.38 to 2.43 Å, 3 O at 2.78 to 2.82 Å and 2 O at 2.98 to 2.99 Å from its middle. A site of La, which in the perfect crystal has 7 neighbours at a mean 2.53 Å, is empty, with 2 O at 2.40 to 2.47 Å, 1 O at 2.67 Å and 4 O at 2.84 to 3.08 Å from its middle. The host's other largest moves are O by 0.68 Å, O by 0.61 Å, O by 0.44 Å and O by 0.42 Å.", "nearest_atoms_Å": ["La -0.55 0.04 0.03", "Ti 2.30 -1.26 0.53", "O 2.00 0.51 0.25", "O 0.70 -2.10 0.35", "O 2.21 -1.17 2.35", "O 3.89 -2.14 0.39", "O -1.99 1.53 0.60", "O -0.07 0.01 -2.15", "O -3.85 -2.25 0.32", "O -1.59 -0.96 2.13", "O 0.13 4.69 0.39", "O 0.15 2.15 2.56", "O 2.39 3.40 -1.83", "O -1.68 -3.59 -1.89", "O -3.93 0.30 -1.93", "O -2.12 3.59 -1.98"]}, "Bader_charges_and_volumes_in_r²SCAN": "Ti +2.16 e and 8.7 Å³; La +2.07 e and 21.7 Å³", "elastic_dipole_eV": {"r²SCAN": [12.6, 6.3, 10.6, -1.4, 3.8, -6.9], "HSE06": [14.6, 7.4, 14.5, -1.7, 4.4, -7.1], "PBEsol": [10.6, 4.2, 12.0, -1.5, 3.7, -6.7]}, "relaxation_volume_Å3": {"r²SCAN": 14.0, "HSE06": 18.0, "PBEsol": 14.2}, "relaxation_volume_with_the_Fermi_level_at_the_conduction_band_Å3": {"r²SCAN": 13.4, "HSE06": 16.3, "PBEsol": 13.5}}, "hop": {"largest_moves_between_its_ends": "La by (1.4, 1.3, 0.4) Å and O by (0.0, -0.3, -0.8) Å", "barrier_eV": {"r²SCAN": 2.0, "HSE06": 1.94, "PBEsol": 2.01}, "migration_dipole_eV": {"r²SCAN": [15.9, 9.6, 10.6, -1.4, 3.8, -6.9], "HSE06": [17.2, 10.1, 11.6, -1.7, 4.4, -7.1], "PBEsol": [16.1, 9.6, 10.0, -1.5, 3.7, -6.7]}, "migration_volume_Å3": {"r²SCAN": 15.8, "HSE06": 16.9, "PBEsol": 15.1}, "slopes_of_the_barrier": {"meV_per_%_of_biaxial_strain": {"(0 0 1)": {"r²SCAN": -120, "HSE06": -134, "PBEsol": -127}}, "meV_per_%_of_strain_under_uniaxial_stress": {"[1 0 0]": {"r²SCAN": -85, "HSE06": -98, "PBEsol": -88}, "[1 1 0]": {"r²SCAN": 132, "HSE06": 152, "PBEsol": 123}, "[0 1 0]": {"r²SCAN": -116, "HSE06": -122, "PBEsol": -110}}}, "classical_rates_with_an_assumed_prefactor_of_1e13_per_s": {"at_400_°C": {"log10_of_hops_per_s": {"r²SCAN": -2.0, "HSE06": -1.5, "PBEsol": -2.0}, "factor_at_1_GPa_of_pressure": {"r²SCAN": 0.18, "HSE06": 0.16, "PBEsol": 0.2}, "range_of_the_methods_in_decades": 0.5}}}, "agreement_of_the_methods": "Each of the defect's volumes and slopes has 3 methods. Of the 9 that aren't close to zero, they differ on the sign of 1 (the volume of the lowest form), and their range is a median 18% of the largest size.", "series_in_r²SCAN": {"hydrostatic_pressure": {"volume_change_%": [-1.5, 0.0, 1.5], "pressure_GPa": [1.79, 0.0, -1.68], "lowest_form": {"mean_distance_from_Ti_to_its_4_nearest_O_Å": [1.834, 1.836, 1.839], "mean_distance_from_an_empty_site_of_La_to_its_neighbours_Å": [2.755, 2.783, 2.812]}, "saddle": {"mean_distance_from_Ti_to_its_4_nearest_O_Å": [1.819, 1.819, 1.818], "mean_distance_from_an_empty_site_of_La_to_its_neighbours_less_any_that_has_left_its_site_Å": [2.733, 2.756, 2.78]}, "barrier_eV": [2.17, 2.003, 1.828]}, "biaxial_strain_on_(0 0 1)": {"strain_%": [-2.0, -1.0, 0.0, 1.0, 2.0], "stress_GPa": [-5.02, -2.41, 0.0, 2.2, 4.2], "volume_change_per_unit_strain": 0.73, "lowest_form": {"mean_distance_from_Ti_to_its_4_nearest_O_Å": [1.825, 1.831, 1.836, 1.841, 1.845], "mean_distance_from_an_empty_site_of_La_to_its_neighbours_Å": [2.744, 2.763, 2.783, 2.804, 2.825]}, "saddle": {"mean_distance_from_Ti_to_its_4_nearest_O_Å": [1.811, 1.815, 1.819, 1.821, 1.824], "mean_distance_from_an_empty_site_of_La_to_its_neighbours_less_any_that_has_left_its_site_Å": [2.718, 2.736, 2.756, 2.776, 2.796]}, "barrier_eV": [2.204, 2.112, 2.003, 1.872, 1.719]}, "uniaxial_stress_along_[1 0 0]_unless_another_is_named": {"strain_%": [-1.0, 0.0, 1.0], "stress_GPa": [-0.89, 0.0, 0.87], "volume_change_per_unit_strain": 0.14, "lowest_form": {"direction": ["[1 1 0]", null, "[1 0 0]"], "mean_distance_from_Ti_to_its_4_nearest_O_Å": [1.836, 1.836, 1.837], "mean_distance_from_an_empty_site_of_La_to_its_neighbours_Å": [2.779, 2.783, 2.786]}, "saddle": {"direction": ["[1 1 0]", null, "[0 1 0]"], "mean_distance_from_Ti_to_its_4_nearest_O_Å": [1.82, 1.819, 1.82], "mean_distance_from_an_empty_site_of_La_to_its_neighbours_less_any_that_has_left_its_site_Å": [2.756, 2.756, 2.76]}, "barrier_eV": [1.876, 2.003, 1.89]}}, "run_times": ["r²SCAN relaxation and search for lower states of the perfect supercell, in the DFT code (120 atoms): 177 s on 8 vCPUs (AMD EPYC).", "r²SCAN relaxation and search for lower states, in the DFT code (119 atoms): 236 s on 8 vCPUs (AMD EPYC).", "r²SCAN relaxations and searches for lower states under strain of the perfect supercell, in the DFT code, 5 runs (120 atoms): 315 to 698 s each on 8 vCPUs (AMD EPYC).", "r²SCAN relaxations and searches for lower states under strain, in the DFT code (119 atoms): 2,437 s on 8 vCPUs (AMD EPYC).", "r²SCAN saddle search and search for lower states, in the DFT code (119 atoms): 1,216 s on 8 vCPUs (AMD EPYC).", "r²SCAN saddle searches and searches for lower states under strain, in the DFT code (119 atoms): 2,827 s on 8 vCPUs (AMD EPYC).", "HSE06 relaxation and search for lower states of the perfect supercell, in the DFT code (120 atoms): 48 s on one H200.", "HSE06 relaxation and search for lower states, in the DFT code (119 atoms): 34 s on one H200.", "HSE06 saddle search and search for lower states, in the DFT code (119 atoms): 32 s on one H200.", "PBEsol relaxation and search for lower states of the perfect supercell, in the DFT code (120 atoms): 154 s on 8 vCPUs (AMD EPYC).", "PBEsol relaxation and search for lower states, in the DFT code (119 atoms): 201 s on 8 vCPUs (AMD EPYC).", "PBEsol saddle search and search for lower states, in the DFT code (119 atoms): 213 s on 8 vCPUs (AMD EPYC)."]}